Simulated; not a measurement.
{"formula": "CsLaCoCl6", "space_group": "C2", "property": "band gap", "method": {"name": "HSE06, without phonons or spin–orbit coupling", "program": "dft", "known_error": "In our tests on 44 magnetic insulators of 3d metals, HSE06 missed the measured gap, mostly an edge of absorption, by 0.7 eV on average, and was usually too wide."}, "notes": ["The least direct gap is taken within one spin.", "HSE06's band edges were sought on its k-mesh, at points where the ground state's bands lie at or near their edges, and where its own levels pointed to a narrower gap. So a place that symmetry doesn't fix is usually taken from those bands, and is only rough.", "Excitations within a partly filled d shell can absorb light far below this gap.", "Coordinates of k are in the reciprocal axes of the conventional cell.", "The remaining notes are on the crystal's structure and ground state.", "The crystal's structure is within 0.1 Å of space group P312.", "r²SCAN+U+rVV10 can choose the wrong magnetic order, or give one to a crystal that really has none.", "With a U, an order of the d orbitals can distort a crystal far more than it really does."], "caution": "The crystal's structure or ground state is in some doubt; see the notes after the results.", "values": {"band_gap_eV": 4.63, "gap_type": "between opposite spins", "valence_top_at": "near k = (0, 0, 0.13)", "conduction_bottom_at": "zone-boundary point k = (0, 1, 0)", "least_direct_gap_eV": 4.68, "least_direct_gap_at": "zone-boundary point k = (0.5, 0.5, −0.5)", "sizes_of_the_largest_moments_within_atomic_spheres_μB": {"Co": 2.7}}, "structure": {"cell": {"a": 6.806, "b": 11.909, "c": 7.592, "beta": 90.13}, "sites": [["Cs", "2a", 0, 0, 0], ["La", "2b", 0, 0.6658, 0.5], ["Co", "2b", 0, 0.334, 0.5], ["Cl", "4c", 0.126, 0.4827, 0.3021], ["Cl", "4c", 0.1548, 0.1929, 0.3059], ["Cl", "4c", 0.2077, 0.8257, 0.3071]], "relaxed_in": "r²SCAN+U+rVV10 (U = 2.3 eV on Co)", "starting_structure": "a calculated one from the Alexandria database"}, "ground_state": {"method": "r²SCAN+U+rVV10", "program": "dft", "energy_above_hull_meV_per_atom": 110, "band_gap_eV": 3.56, "magnetic_order": "ferromagnetic", "kind_of_order_is_decided_in_this_method": false}, "notes_on_the_results": {"notes": ["The valence top is in the majority spin, and the conduction bottom in the other.", "The remaining notes are on the crystal's structure and ground state.", "The crystal's relaxation began in space group P312 with 9 atoms in the primitive cell, and didn't keep that symmetry.", "The magnetic order is undecided, since the lowest states are too close to rank with confidence."]}, "run_times": {"this_property": ["HSE06 single point with band energies (9 atoms, 3×3×3 k-mesh, bands at 8 k-points, spin-polarised): 2.2 min on 16 vCPUs (Intel Xeon)."]}}